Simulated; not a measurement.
{"formula": "ZnSiN2", "space_group": "Pna2_1", "property": "relaxed structure and ground state", "method": {"name": "r²SCAN+D3", "program": "dft", "in_general": "The crystal is relaxed with density functional theory in a plane-wave PAW code, using r²SCAN+D3, with spin. That is r²SCAN, a meta-GGA functional, with the D3(BJ) correction for dispersion forces. DFT starts from a learned potential's guess (PET-MAD or PET-OMat) where that lies near the starting structure, and from the starting structure too where the guess goes far. A few collinear magnetic orders are tried wherever a moment survives, and the relaxation keeps the starting symmetry unless such an order lowers it. All this is at 0 K, for perfectly ordered crystals, without zero-point energy, spin–orbit coupling or a Hubbard U. D3 adds an attraction between pairs of atoms, whose strength goes by their elements and their numbers of neighbours. It is used with Becke–Johnson damping and without its three-body term. D4 has one, but its pair terms differ too, since they depend on charges and have other fitted numbers. In the binding between layers, chains or molecules, that difference outweighed the triples in about half of 38 crystals that we compared. For some elements the pairs' strength can change abruptly with the number of neighbours, which put steps of up to 75 meV per atom in the energies of their measured crystals as we scaled the cells. Such steps turned up with Cr, Mn, Fe, Co, Ni, Ge, Mo, Tc, Ru, Pd, In, Sn, W, Re, Tl and Pb, though seldom with some of them."}, "structure": {"cell": {"a": 5.216, "b": 6.231, "c": 5.005}, "sites": [["Zn", "4a", 0.0834, 0.1245, 0], ["Si", "4a", 0.0729, 0.6251, 0.0008], ["N", "4a", 0.0558, 0.5991, 0.347], ["N", "4a", 0.1073, 0.1516, 0.4051]], "relaxed_in": "r²SCAN+D3", "starting_structure": "a calculated one from the Materials Project", "before_relaxation": {"space_group": "Pna2_1", "cell": {"a": 5.239, "b": 6.252, "c": 5.025}, "sites": [["Zn", "4a", 0.0835, 0.1244, 0], ["Si", "4a", 0.0727, 0.6251, 0.0006], ["N", "4a", 0.0557, 0.5985, 0.3462], ["N", "4a", 0.108, 0.1522, 0.4054]]}}, "values": {"volume_Å3_per_atom": 10.17, "density_g_per_cm3": 4.96, "formation_energy_eV_per_atom": -1.017, "band_gap_eV": 3.96, "least_direct_gap_eV": 4.23, "magnetic_order": "none"}, "notes_on_the_results": {"notes": ["Relaxed ZnSiN₂: space group Pna2_1, 16 atoms in the primitive cell, 10.17 Å³ per atom, 4.96 g/cm³", "Neighbours: Zn has 4 N (1 at 2.02 and 3 at 2.04 Å) [ZnN₄ tetrahedron, angles 105 to 117°]. Si has 4 N (1 at 1.73, 2 at 1.74 and 1 at 1.75 Å) [SiN₄ tetrahedron]. N1 has 2 Si at 1.73 and 1.74 Å (123° apart) and 2 Zn at 2.02 and 2.04 Å. N2 has 2 Si at 1.74 and 1.75 Å (121° apart) and 2 Zn at 2.04 Å. The shortest Zn–Si distance is 2.99 Å, Si–Si 3.04 Å and Zn–Zn 3.04 Å.", "Formation energy: −1.017 eV per atom, from hcp Zn (space group P6_3/mmc), Si (space group Fd-3m) and N₂ molecules.", "Magnetism: no moments survive from a start with parallel spins.", "Band gap (r²SCAN+D3): 3.96 eV, indirect, from the zone-boundary point k = (0, 0.5, 0.5) to Γ. The least direct gap is 4.23 eV, at Γ. Here k is in the reciprocal axes of the conventional cell."]}, "run_times": {"this_calculation": ["r²SCAN+D3 single point, 2 runs (16 atoms): 12 s (72 k-points, spin-polarised) and 18 s (240 k-points) on 4 vCPUs (AMD EPYC).", "r²SCAN+D3 relaxation (16 atoms, 72 k-points, 5 steps): 14 s on 4 vCPUs (AMD EPYC).", "r²SCAN+D3 single point with band energies (16 atoms, 72 k-points, bands at 90 k-points): 10 s on 16 vCPUs (Intel Xeon).", "r²SCAN+D3 single point with band energies (16 atoms, 72 k-points, bands at 18 k-points): 11 s on 4 vCPUs (AMD EPYC).", "s-dftd3, D3 dispersion energies at several volumes (16 atoms): 1 s on 4 vCPUs (AMD EPYC).", "Together these used 6.4 vCPU-minutes."]}}